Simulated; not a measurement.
{"formula": "Pt3Se2", "space_group": "R32", "property": "orbital make-up of the electronic states", "method": {"name": "r²SCAN, with Löwdin's projections of the states", "program": "our DFT code", "known_error": "In our tests on 61 crystals, our DFT code and VASP agreed within 0.05 eV on a centre and 1 point on a share nine times in ten, but another choice of orbitals often changes a share by 10 to 60% of itself, and typically moves a centre by 0.1 eV, or by 0.3 for an early metal's d and 0.7 for a metal's p."}, "notes": ["Our DFT code projects the states on free atoms' orbitals, made orthogonal by Löwdin's method, and our own script averages over energy, so counts and shares are approximate.", "A shell's centre is the mean energy of the middle 80% of its filled states, over all its element's atoms, and its marks are the means around their 10% and 90% points. Its count includes its share of the bonds, so a formally empty shell has one too.", "Energies are from the Fermi level, and states are counted down to −12 eV, or −17 for Se 4p. A shell may have gaps between its marks, so its centre is a mean and needn't be a level. Weight in a distant band can pull a mark far out, and the centre too.", "Densities of states are of both spins, and are converged to about 5%, except beside narrow peaks and in dips. Those at the Fermi level are averaged over about 0.1 eV, so beside a steep edge they take in its tail.", "The rest of the states lies in shells that aren't named, such as most elements' outer s, or in no orbital, as between the atoms. Most metals' empty p shells aren't projected on, so their neighbours' counts and shares take in part of that weight.", "These states are calculated without spin–orbit coupling, which would split Pt 5d and Se 4p."], "structure": {"cell": {"a": 6.442, "c": 7.856}, "sites": [["Pt", "9d", 0.2488, 0, 0], ["Se", "6c", 0, 0, 0.2644]], "relaxed_in": "r²SCAN", "starting_structure": "a calculated one from the Alexandria database"}, "values": {"filled_shells": {"Pt 5d": {"electrons_per_atom": 8.9, "centre_eV": -3.44, "lower_mark_eV": -6.3, "upper_mark_eV": -1.4}, "Se 4p": {"electrons_per_atom": 4.2, "centre_eV": -5.39, "lower_mark_eV": -7.6, "upper_mark_eV": -1.3}}, "states_at_the_fermi_level_per_eV_per_atom": 0.42, "mean_states_per_eV_per_atom_in_ranges_from_the_fermi_level": {"−1.5 to 0 eV": 0.58, "−0.3 to 0 eV": 0.4, "0 to 0.3 eV": 0.29, "0 to 1.5 eV": 0.53}, "shares_at_the_fermi_level_percent": {"Pt 5d": 56, "Se 4p": 25, "the rest": 19}, "states_at_the_fermi_level_per_eV_per_atom_of_its_element": {"Pt 5d": 0.39, "Se 4p": 0.26}}, "ground_state": {"method": "r²SCAN", "program": "our DFT code", "energy_above_hull_meV_per_atom": 242, "magnetic_order": "none"}, "notes_on_the_results": {"notes": ["Within 1.5 eV of the Fermi level the density of states, per eV and atom and averaged over about 0.1 eV, is highest (1.19) at the lower end of that range. Within 1.5 eV of the Fermi level it is lowest (0.15) at the upper end of that range."]}, "run_times": {"this_property": ["Our DFT code, r²SCAN single point with density of states (5 atoms, 8×8×8 k-mesh, 15×15×15 k-mesh for the density of states): 62 s on 4 vCPUs (AMD EPYC)."]}}